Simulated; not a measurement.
{"formula": "La5Ag4Ga", "space_group": "P4/mmm", "property": "plasma frequency and Fermi velocity", "method": {"name": "r²SCAN", "program": "The DFT code and BoltzTraP2 26.3.1", "known_error": "In our tests on 28 metals, its plasma frequencies missed the measured ones by 13% in the median and were mostly too high, most of all in the magnets Fe and FeSn, at 1.7 and 2.6 times the measured."}, "notes": ["BoltzTraP2 interpolated the bands from 1296 irreducible k-points. The sums over the Fermi surface are at 300 K, without spin–orbit coupling. The plasma frequency is Drude's, unscreened. All electrons are taken to have one mean free path λ, which isn't calculated. Correlations that make electrons heavier are left out.", "These are the figures of the magnetic order that is given, and can change much with that order."], "caution": "The crystal's structure or ground state is in some doubt; see the notes after the results.", "values": {"plasma_frequency_eV": 3.71, "rms_fermi_velocity_1e5_m_per_s": 4.31, "resistivity_times_mean_free_path_1e-16_ohm_m2": 17.0, "lowest_plasma_frequency_eV": 3.14, "highest_plasma_frequency_eV": 3.97, "resistivity_times_mean_free_path_along_best_axis_1e-16_ohm_m2": 15.4, "resistivity_times_mean_free_path_along_worst_axis_1e-16_ohm_m2": 21.5, "spin_polarisation_of_current_percent": -8}, "structure": {"cell": {"a": 3.799, "c": 19.121}, "sites": [["La", "1a", 0, 0, 0], ["La", "2g", 0, 0, 0.201], ["La", "2g", 0, 0, 0.4034], ["Ag", "2h", 0.5, 0.5, 0.0999], ["Ag", "2h", 0.5, 0.5, 0.2995], ["Ga", "1d", 0.5, 0.5, 0.5]], "relaxed_in": "r²SCAN", "starting_structure": "a calculated one from the Alexandria database"}, "ground_state": {"method": "r²SCAN", "program": "dft", "energy_above_hull_meV_per_atom": 17, "magnetic_order": "ferromagnetic", "kind_of_order_is_decided_in_this_method": false}, "notes_on_the_results": {"notes": ["The plasma frequency is 3.97 eV in the ab plane and 3.14 along c, with a root mean square of 3.71.", "The resistivity times λ is 15.4 × 10⁻¹⁶ Ω m² in the ab plane and 21.5 along c, with a harmonic mean of 17.0.", "The mean plasma frequency is 2.52 eV for the majority spin and 2.73 eV for the minority spin, which add in squares. In these sums the two spins have 0.45 and 0.33 states per eV and atom, with root-mean-square velocities of 3.84 and 4.87 × 10⁵ m/s. With one relaxation time, the current's spin polarisation is 8%, in favour of the minority spin.", "The remaining notes are on the crystal's structure and ground state.", "DFT often gives a metal weak moments that the real one lacks, so this one's may not be real."]}, "run_times": {"this_property": ["r²SCAN single point with band energies, 11 runs (10 atoms, 324 k-points, spin-polarised): from 21 s (bands at 98 k-points) to 54 s (bands at 320 k-points) on 16 vCPUs (AMD EPYC), summing to 8.0 min.", "BoltzTraP2, band interpolation and Boltzmann transport, 5 runs (10 atoms): from 8 s (20 bands, 44 irreducible k-points) to 24 s (20 bands, 1,296 irreducible k-points) on 4 vCPUs (AMD EPYC), summing to 63 s.", "Together these used 2.2 vCPU-hours."]}}